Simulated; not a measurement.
{"series": "Cr in conducting nitrides, on a metal's site", "what_changes": "the host", "about": "These values are gathered from the members' own records, and the series may have further members that aren't given here. A pair of members is compared in the methods that have both. The methods disagree on it if two put it in opposite orders, each by more than any stated margin, and it's otherwise too close to tell if one is within that margin. Signs are counted likewise. A percentage is null where the mean size is within the margin. Agreement between methods doesn't show that they're right.", "quantities": [{"quantity": "the solution energy from the guest's element, with the replaced atom going to its own pure element, in eV", "methods_and_checks": ["Calculated in the DFT code at 0 K, at r²SCAN's structures, which began from a learned potential's search. The other methods are single points. These solution energies haven't been checked against measurements."], "members": [{"member": "TiN (Ti site)", "r²SCAN": 2.47, "PBEsol": 2.91, "RPBE": 2.59, "optB86b-vdW": 2.82}, {"member": "Ti₂AlN (Al site)", "r²SCAN": 1.46, "PBEsol": 1.89, "RPBE": 1.55, "optB86b-vdW": 1.81}, {"member": "Ti₂AlN (Ti site)", "r²SCAN": 1.82, "PBEsol": 1.86, "RPBE": 1.73, "optB86b-vdW": 1.84}, {"member": "Ti₂N (Ti site)", "r²SCAN": 1.73, "PBEsol": 1.54, "RPBE": 1.5, "optB86b-vdW": 1.54}, {"member": "ordered TiAlN₂ (Al site)", "r²SCAN": 0.69, "PBEsol": 0.87, "RPBE": 0.79, "optB86b-vdW": 0.9}, {"member": "ordered TiAlN₂ (Ti site)", "r²SCAN": 1.87, "PBEsol": 2.39, "RPBE": 2.08, "optB86b-vdW": 2.31}, {"member": "ordered Ti₂CN (Ti site)", "r²SCAN": 2.41, "PBEsol": 2.62, "RPBE": 2.4, "optB86b-vdW": 2.58}, {"member": "V₂N (V site)", "r²SCAN": 1.17, "PBEsol": 0.91, "RPBE": 0.92, "optB86b-vdW": 0.91}, {"member": "hexagonal VN (V site)", "r²SCAN": 1.38, "PBEsol": 0.98, "RPBE": 1.03, "optB86b-vdW": 1.01}, {"member": "ZrN (Zr site)", "r²SCAN": 3.0, "PBEsol": 3.63, "RPBE": 3.16, "optB86b-vdW": 3.48}, {"member": "Nb₂N (Nb site)", "r²SCAN": 1.48, "PBEsol": 1.55, "RPBE": 1.39, "optB86b-vdW": 1.51}, {"member": "Nb₄N₃ (Nb site)", "r²SCAN": 1.2, "PBEsol": 1.62, "RPBE": 1.34, "optB86b-vdW": 1.51}, {"member": "hexagonal NbN (Nb site)", "r²SCAN": 2.24, "PBEsol": 1.87, "RPBE": 1.81, "optB86b-vdW": 1.87}, {"member": "orthorhombic MoN (Mo site)", "note": "Its own record lists a doubt.", "r²SCAN": 0.01, "PBEsol": 0.15, "RPBE": 0.08, "optB86b-vdW": 0.13}, {"member": "tetragonal Mo₂N (Mo site)", "note": "Its own record lists a doubt.", "r²SCAN": -0.52, "PBEsol": 0.0, "RPBE": -0.31}, {"member": "HfN (Hf site)", "PBEsol": 3.33, "RPBE": 2.73, "optB86b-vdW": 3.13}, {"member": "Ta₂N (Ta site)", "r²SCAN": 1.4, "PBEsol": 1.51, "RPBE": 1.32, "optB86b-vdW": 1.45}, {"member": "Ta₄N₅ (Ta site)", "r²SCAN": 1.15, "PBEsol": 2.08, "RPBE": 1.58, "optB86b-vdW": 1.87}, {"member": "Ta₅N₆ (Ta site)", "note": "Its own record lists a doubt.", "r²SCAN": 0.15, "PBEsol": 1.07, "RPBE": 0.61, "optB86b-vdW": 0.88}, {"member": "ordered Ta₄N₃ (Ta site)", "note": "Its own record lists a doubt.", "r²SCAN": 0.95, "PBEsol": 1.39, "RPBE": 1.07, "optB86b-vdW": 1.26}, {"member": "ordered TiTaN₂ (Ta site)", "r²SCAN": 0.73, "PBEsol": 1.55, "RPBE": 1.13, "optB86b-vdW": 1.36}, {"member": "ordered TiTaN₂ (Ti site)", "r²SCAN": 2.4, "PBEsol": 3.1, "RPBE": 2.64, "optB86b-vdW": 2.96}, {"member": "ε-TaN (Ta site)", "note": "Its own record lists a doubt.", "r²SCAN": 1.69, "PBEsol": 1.84, "RPBE": 1.58, "optB86b-vdW": 1.78}, {"member": "θ-TaN (Ta site)", "r²SCAN": 2.08, "PBEsol": 2.05, "RPBE": 1.86, "optB86b-vdW": 2.02}, {"member": "NbO-type WN (W site)", "r²SCAN": 0.5, "PBEsol": 0.54, "RPBE": 0.45, "optB86b-vdW": 0.49}, {"member": "tetragonal W₂N (W site)", "note": "Its own record lists a doubt.", "r²SCAN": -0.56, "PBEsol": -0.3, "RPBE": -0.5, "optB86b-vdW": -0.35}]}, {"quantity": "the migration barrier of the guest and a vacancy as a pair, along the easiest direction, in eV"}, {"quantity": "the activation energy at a fixed concentration of vacancies, in eV"}, {"quantity": "the binding energy of the lowest pair of the guest and a vacancy, positive where they attract, in eV"}]}